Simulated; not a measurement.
{"formula": "Ba2Ga4AlGe3", "space_group": "P-4m2", "property": "Bader charges", "method": {"name": "r²SCAN, with Bader's analysis of the density", "program": "our DFT code", "known_error": "In our tests on over 100 crystals, our DFT code's and VASP's mean charges of an element differed by 0.01 e in the median, and by about 0.3 e at most, in perchlorates, where our DFT code's match a calculation with all the electrons."}, "notes": ["Sites are numbered by element in the order of the structure's list, and are given only where an element's atoms differ by 0.05 e or more.", "A Bader charge is not an oxidation state: in a salt it's usually smaller, and in an alloy it also counts how the atoms share the space.", "Our own script averages the atoms' charges, and gives any maximum of the density on a bond between two like atoms of a non-metal or metalloid to those atoms.", "Electrons between the atoms, as in an electride, count as an atom's unless the density has a maximum there."], "structure": {"cell": {"a": 4.759, "c": 10.144}, "sites": [["Ba", "2g", 0, 0.5, 0.2488], ["Ga", "1a", 0, 0, 0], ["Ga", "1b", 0.5, 0.5, 0], ["Ga", "2g", 0, 0.5, 0.6223], ["Al", "1c", 0.5, 0.5, 0.5], ["Ge", "1d", 0, 0, 0.5], ["Ge", "2g", 0, 0.5, 0.8792]], "relaxed_in": "r²SCAN", "starting_structure": "a calculated one from the Alexandria database"}, "values": {"mean_charges_e": {"Ba": 1.25, "Ga": -0.28, "Al": 0.61, "Ge": -0.66}, "charges_of_unlike_sites_e": {"Ga1": -0.01, "Ga2": -0.02, "Ga3": -0.55, "Ge1": -0.58, "Ge2": -0.69}, "mean_basin_volumes_Å3": {"Ba": 26.2, "Ga": 21.5, "Al": 17.2, "Ge": 24.7}}, "ground_state": {"method": "r²SCAN", "program": "our DFT code", "energy_above_hull_meV_per_atom": 102, "magnetic_order": "none"}, "run_times": {"this_property": ["Our DFT code, r²SCAN single point with Bader charges (10 atoms, 384 k-points): 39 s on 4 vCPUs (AMD EPYC)."]}}